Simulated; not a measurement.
{"formula": "Ag4MgF6", "space_group": "P4/mnc", "property": "electronic permittivity and Born charges", "method": {"name": "HSE06 perturbation theory, with the ions held, on the structure from r²SCAN", "program": "dft", "known_error": "In our tests of HSE06 on 19 crystals without moments, the electronic permittivity was typically 2% from the measured one, and at worst 35% too low."}, "notes": ["The indices and the reflectance, at normal incidence, hold well below the gap and above the vibrations, and the polarisability is by Clausius and Mossotti's relation. A single permittivity is a mean over directions, and the single index and the reflectance follow from the mean electronic permittivity. The principal indices are listed lowest first, and the birefringence is their spread.", "Tensors have x along a and y in the plane of a and b, and a Born tensor is that of the atom at its site's listed position, with a row for each direction of the field. An element's sites are numbered in the structure's order.", "The remaining notes are on the crystal's structure and ground state.", "r²SCAN puts Cu's and Ag's filled d levels too high, so such a compound's gap is typically 1 to 2 eV too narrow, and can close."], "caution": "Some of these results are doubtful; see the notes after them.", "values": {"electronic_permittivity": 2.88, "refractive_index": 1.7, "principal_refractive_indices": [1.673, 1.709, 1.709], "birefringence": 0.036, "reflectance_below_the_gap": 0.067, "electronic_polarisability_Å3_per_formula_unit": 14.0, "electronic_permittivity_tensor": [[2.92, 0, 0], [0, 2.92, 0], [0, 0, 2.8]], "born_charges_e": [{"site": "Ag", "mean": 1.38, "tensor": [[1.37, -0.15, 0.14], [-0.15, 1.37, -0.14], [0.19, -0.19, 1.41]]}, {"site": "Mg", "mean": 2.0, "tensor": [[2.06, 0.01, 0], [-0.01, 2.06, 0], [0, 0, 1.89]]}, {"site": "F1", "mean": -1.24, "tensor": [[-1.42, -0.06, 0], [0.06, -1.42, 0], [0, 0, -0.88]]}, {"site": "F2", "mean": -1.26, "tensor": [[-1.17, 0.14, 0], [0.16, -1.17, 0], [0, 0, -1.44]]}]}, "structure": {"cell": {"a": 6.533, "c": 7.156}, "sites": [["Ag", "8g", 0.1512, 0.6512, 0.25], ["Mg", "2a", 0, 0, 0], ["F", "4e", 0, 0, 0.2719], ["F", "8h", 0.0978, 0.2887, 0]], "relaxed_in": "r²SCAN", "starting_structure": "a calculated one from the Alexandria database"}, "ground_state": {"method": "r²SCAN", "program": "dft", "energy_above_hull_meV_per_atom": 75, "magnetic_order": "none"}, "notes_on_the_results": {"notes": ["Where the gap without exact exchange is narrow or closed, as it is here, HSE06's electronic permittivity can be far off.", "The structure's stability wasn't tested in HSE06. In r²SCAN a vibration at Γ is imaginary, at 31i cm⁻¹."]}, "run_times": {"this_property": ["HSE06 single point (22 atoms, 36 k-points): 56 s on 16 vCPUs (Intel Xeon).", "HSE06 DFPT permittivity and Born charges with their ground state (22 atoms, 36 k-points, further k-points of its own for the field's response): 3.7 min on 32 vCPUs (Intel Xeon).", "Together these used 2.2 vCPU-hours."]}}